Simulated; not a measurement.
{"formula": "Sm2Ru3Sn5", "space_group": "I-43m", "property": "plasma frequency and Fermi velocity", "method": {"name": "r²SCAN", "program": "Our DFT code and BoltzTraP2 26.3.1", "known_error": "In our tests on 28 metals, its plasma frequencies missed the measured ones by 13% in the median and were mostly too high, most of all in the magnets Fe and FeSn, at 1.7 and 2.6 times the measured."}, "notes": ["BoltzTraP2 interpolated the bands from 145 irreducible k-points. The sums over the Fermi surface are at 300 K, without spin–orbit coupling. The plasma frequency is Drude's, unscreened. All electrons are taken to have one mean free path λ, which isn't calculated. Correlations that make electrons heavier are left out.", "These are the figures of the magnetic order that is given, and can change much with that order.", "The remaining notes are on the crystal's structure and ground state.", "Sm is calculated as trivalent, with its 4f electrons held in the core, so their moment and levels are left out. Its PAW file is pslibrary's, regenerated with an added f projector that was set by agreement with VASP.", "The ground state's values with spin–orbit coupling are our DFT code's without it, plus the changes that VASP finds in r²SCAN, since our DFT code can't add it with our PAW files that hold 4f electrons in the core."], "caution": "The crystal's structure or ground state is in some doubt; see the notes after the results.", "structure": {"cell": {"a": 9.502}, "sites": [["Sm", "8c", 0.1999, 0.1999, 0.1999], ["Ru", "12e", 0.3497, 0, 0], ["Sn", "8c", 0.3841, 0.3841, 0.3841], ["Sn", "12d", 0.25, 0.5, 0]], "relaxed_in": "r²SCAN", "starting_structure": "a calculated one from the Open Quantum Materials Database"}, "values": {"plasma_frequency_eV": 2.12, "rms_fermi_velocity_1e5_m_per_s": 2.17, "resistivity_times_mean_free_path_1e-16_ohm_m2": 27.1, "spin_polarisation_of_current_percent": -3}, "ground_state": {"method": "r²SCAN", "program": "our DFT code", "energy_above_hull_meV_per_atom": 7, "magnetic_order_without_4f_moments": "ferromagnetic", "kind_of_order_is_decided_in_this_method": false}, "notes_on_the_results": {"notes": ["The mean plasma frequency is 1.47 eV for the majority spin and 1.52 eV for the minority spin, which add in squares. In these sums the two spins have 0.40 and 0.38 states per eV and atom, with root-mean-square velocities of 2.11 and 2.23 × 10⁵ m/s. With one relaxation time, the current's spin polarisation is 3%, in favour of the minority spin.", "The remaining notes are on the crystal's structure and ground state.", "Learned potentials relaxed some other structures of this formula and put them higher, and DFT didn't calculate them, so one may still be lower.", "The magnetic order is undecided, since the lowest states are too close to rank with confidence. DFT often gives a metal weak moments, outside its 4f shells, that the real one lacks, so this one's may not be real. In the real crystal, ordered 4f spins can induce such weak moments, and set their order."]}, "run_times": {"this_property": ["Our DFT code, r²SCAN single point with band energies, 7 runs (20 atoms, 6×6×6 k-mesh, spin-polarised): from 33 s (bands at 16 k-points) to 5.0 min (bands at 320 k-points) on 16 vCPUs (AMD EPYC), summing to 17 min.", "BoltzTraP2, band interpolation and Boltzmann transport, 4 runs (20 atoms, 19 bands): from 3 s (16 irreducible k-points) to 6 s (145 irreducible k-points) on 4 vCPUs (AMD EPYC), summing to 16 s.", "Together these used 4.6 vCPU-hours."]}}